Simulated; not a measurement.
{"formula": "ScRh4CuAl2", "space_group": "P4/mmm", "property": "plasma frequency and Fermi velocity", "method": {"name": "r²SCAN", "program": "The DFT code and BoltzTraP2 26.3.1", "known_error": "In our tests on 28 metals, its plasma frequencies missed the measured ones by 13% in the median and were mostly too high, most of all in the magnets Fe and FeSn, at 1.7 and 2.6 times the measured."}, "notes": ["BoltzTraP2 interpolated the bands from 180 irreducible k-points. The sums over the Fermi surface are at 300 K, without spin–orbit coupling. The plasma frequency is Drude's, unscreened. All electrons are taken to have one mean free path λ, which isn't calculated. Correlations that make electrons heavier are left out."], "structure": {"cell": {"a": 4.273, "c": 6.055}, "sites": [["Sc", "1a", 0, 0, 0], ["Rh", "4i", 0, 0.5, 0.2602], ["Cu", "1d", 0.5, 0.5, 0.5], ["Al", "1b", 0, 0, 0.5], ["Al", "1c", 0.5, 0.5, 0]], "relaxed_in": "r²SCAN", "starting_structure": "a calculated one from the Open Quantum Materials Database"}, "values": {"plasma_frequency_eV": 4.01, "rms_fermi_velocity_1e5_m_per_s": 4.8, "resistivity_times_mean_free_path_1e-16_ohm_m2": 15.7, "lowest_plasma_frequency_eV": 3.75, "highest_plasma_frequency_eV": 4.13, "resistivity_times_mean_free_path_along_best_axis_1e-16_ohm_m2": 14.9, "resistivity_times_mean_free_path_along_worst_axis_1e-16_ohm_m2": 17.6}, "ground_state": {"method": "r²SCAN", "program": "dft", "energy_above_hull_meV_per_atom": 12, "magnetic_order": "none"}, "notes_on_the_results": {"notes": ["The plasma frequency is 4.13 eV in the ab plane and 3.75 along c, with a root mean square of 4.01. On their own k-mesh, these sums have 0.37 states per eV and atom at the Fermi level.", "The resistivity times λ is 14.9 × 10⁻¹⁶ Ω m² in the ab plane and 17.6 along c, with a harmonic mean of 15.7."]}, "run_times": {"this_property": ["r²SCAN single point with band energies, 2 runs (8 atoms, 392 k-points): 10 s (bands at 75 k-points) and 11 s (bands at 180 k-points) on 4 vCPUs (AMD EPYC).", "r²SCAN single point with band energies (8 atoms, 392 k-points, bands at 320 k-points): 8 s on 16 vCPUs (AMD EPYC).", "BoltzTraP2, band interpolation and Boltzmann transport, 2 runs (8 atoms, 7 bands): 6 s (75 irreducible k-points) and 7 s (180 irreducible k-points) on 4 vCPUs (AMD EPYC).", "Together these used 4.4 vCPU-minutes."]}}